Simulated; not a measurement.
{"formula": "Cs2NdSmSe4", "space_group": "P2/m", "property": "refractive index and optical absorption", "method": {"name": "r²SCAN+rVV10 by independent particles, moved to HSE06's gap, without excitons, local fields, phonons or spin–orbit coupling", "program": "our DFT code", "known_error": "We have no test with 4f electrons held in the core, and in our tests on 54 other crystals with direct gaps over 1.2 eV, it missed the refractive index measured below the gap by 3% on average."}, "notes": ["The 4f electrons of Nd and Sm are held in the core, so every transition from or to them is missing, and the real crystal can absorb light below these onsets.", "The onsets share the error of HSE06's gap. In our tests on six semiconductors with 4f electrons in the core, HSE06's gap was narrower than the measured one, mostly an edge of absorption, by 0.35 eV on average and by up to 0.6.", "The remaining notes are on the crystal's structure and ground state.", "Nd and Sm are calculated as trivalent, with their 4f electrons held in the core, so those moments and levels are left out. Their PAW files are pslibrary's, regenerated with an added f projector that was set by agreement with VASP.", "Sm's empty 4f level may really lie below the conduction band, and narrow the gap.", "The gap in r²SCAN+rVV10 is usually too narrow, unless a real 4f level lies inside it."], "values": {"refractive_index_at_long_wavelengths": 2.29, "electronic_permittivity": 5.26, "refractive_index_at_589_nm": 2.46, "refractive_index_at_589_nm_by_polarisation": {"perpendicular to the ab plane": 2.37, "along b": 2.5, "along a": 2.5}, "birefringence_at_long_wavelengths": 0.09, "birefringence_at_589_nm": 0.129, "abbe_number": null, "onset_of_direct_absorption_at_1_per_μm_eV": 3.09, "onset_above_band_gap_eV": 0.53, "onset_of_direct_absorption_at_10_per_μm_eV": 3.21, "direct_absorption_at_589_nm_per_μm": 0, "efficiency_of_an_ideal_solar_cell_0.5_μm_thick_by_direct_absorption_percent": 3.0}, "structure": {"cell": {"a": 7.482, "b": 4.322, "c": 8.703, "beta": 106.64}, "sites": [["Cs", "1a", 0, 0, 0], ["Cs", "1e", 0.5, 0.5, 0], ["Nd", "1f", 0, 0.5, 0.5], ["Sm", "1g", 0.5, 0, 0.5], ["Se", "2m", 0.2335, 0, 0.6919], ["Se", "2n", 0.2728, 0.5, 0.3094]], "relaxed_in": "r²SCAN+rVV10", "starting_structure": "a calculated one from the Alexandria database"}, "ground_state": {"method": "r²SCAN+rVV10", "program": "our DFT code", "energy_above_hull_meV_per_atom": 2, "magnetic_order_without_4f_moments": "none"}, "notes_on_the_results": {"notes": ["Every transition is moved up by 0.48 eV, which makes the least direct gap 2.56 eV, as in HSE06. That is also its band gap, to within 0.02 eV.", "The transition across r²SCAN+rVV10's least direct gap, at Γ, is forbidden or nearly so: its Kane energy 2|p|²/m is under 0.01 eV. The first transition at that point whose mean Kane energy is 1 eV or more lies 0.56 eV higher.", "Direct absorption that is under 1 per μm, but can still matter in a thick piece, begins at the least direct gap of 2.56 eV.", "The polarisations' onsets lie close together: their spread, from where one reaches 1 per μm to where all do, is 0.01 eV.", "Up to 10 eV, the mean ε₂, smoothed by 0.1 eV, has peaks of 7.1 at 3.9 eV and 9.5 at 6.9 eV.", "The mean index rises by 0.1569 from 656 to 486 nm, for an Abbe number of 9.3, which doesn't count, since the crystal absorbs at or near those wavelengths.", "Sunlight (AM1.5G) offers 5.6 mA/cm² above the band gap of 2.55 eV, of which a film 500 nm thick on a mirror, with no reflection at its front, absorbs 1.5. With only the radiative loss of a perfect absorber with that gap, a film's efficiency would be 3.0%."]}, "run_times": {"this_property": ["Our DFT code, HSE06 single point with band energies (8 atoms, 48 k-points, bands at 3 k-points): 57 s on 16 vCPUs (AMD EPYC).", "Our DFT code, r²SCAN+rVV10 single point with independent-particle optics (8 atoms, 72 k-points, 36-point k-mesh for the optics, 109 bands, k·p interpolation between the k-points): 80 s on 4 vCPUs (Intel Xeon).", "Our DFT code, r²SCAN+rVV10 single point with independent-particle optics (8 atoms, 72 k-points, 1 k-point for the optics, 27 empty bands): 35 s on 4 vCPUs (Intel Xeon).", "Together these used 23 vCPU-minutes."]}}